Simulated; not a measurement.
{"formula": "Y2Rh5InSi2", "space_group": "P4/mbm", "property": "electric field gradients and quadrupole couplings", "method": {"name": "r²SCAN", "program": "dft", "known_error": "In our tests on 74 crystals, 83 quadrupole couplings of various elements lay typically 10% from the measured ones, and within 25% four times in five, though small ones can be far off."}, "notes": ["The gradients are for atoms at rest. Vzz is the tensor's principal value of largest size. A coupling is the size of eQVzz/h, for the isotope's tabulated quadrupole moment Q (Stone, IAEA, INDC(NDS)-0833, 2021). A site's number counts its element's sites in the structure's order.", "Spin–orbit coupling is left out, which can move the gradients at and beside In. In our tests it moved some heavy elements' by next to nothing, and Bi's in Bi₂Se₃ by over half."], "caution": "Some of these results are doubtful; see the notes after them.", "structure": {"cell": {"a": 9.775, "c": 3.486}, "sites": [["Y", "4g", 0.1758, 0.6758, 0], ["Rh", "2c", 0, 0.5, 0.5], ["Rh", "8j", 0.0698, 0.2188, 0.5], ["In", "2a", 0, 0, 0], ["Si", "4g", 0.3781, 0.8781, 0]], "relaxed_in": "r²SCAN", "starting_structure": "a calculated one from the Alexandria database"}, "values": {"sites": {"Y": {"Vzz_1e21_V_per_m2": -5.74, "asymmetry": 0.76}, "Rh1": {"Vzz_1e21_V_per_m2": -3.54, "asymmetry": 0.27}, "Rh2": {"Vzz_1e21_V_per_m2": -2.05, "asymmetry": 0.24}, "In": {"Vzz_1e21_V_per_m2": 4.35, "asymmetry": 0.0, "Vzz_axis": "along c", "isotope": "115In", "quadrupole_coupling_size_MHz": 81.2, "highest_NQR_line_MHz": 13.5}, "Si": {"Vzz_1e21_V_per_m2": -1.72, "asymmetry": 0.54}}}, "ground_state": {"method": "r²SCAN", "program": "dft", "energy_above_hull_meV_per_atom": 0, "magnetic_order": "none"}, "notes_on_the_results": {"notes": ["By Löwdin's projections, In's p orbital along the axis of Vzz holds 0.71 electrons, and the two across it 0.82 each on average. These counts move charge from anions to cations, so they compare only between sites with like neighbours, and to about 0.03 electron. In our tests an imbalance of under 0.2 electron followed the gradient poorly.", "At Y, Rh1, Rh2 and Si, a coarser mesh of k-points may change the gradient by up to a quarter, or by 0.04 × 10²¹ V/m² where it is small."]}, "run_times": {"this_property": ["r²SCAN single point with electric field gradients, 2 runs (20 atoms): 18 s (252 k-points) and 28 s (550 k-points) on 16 vCPUs (Intel Xeon).", "r²SCAN single point (20 atoms, 252 k-points): 21 s on 16 vCPUs (Intel Xeon).", "Together these used 18 vCPU-minutes."]}}